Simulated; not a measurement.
{"formula": "Sr2MgTaO6", "space_group": "Fm-3m", "property": "magnetic ground state among collinear orders", "method": {"name": "r²SCAN", "program": "dft", "known_error": "On oxides and halides that come out as metals without a U in our tests, it told rightly whether a magnet has a net moment or is an antiferromagnet in 25 of 44, and gave moments to 32 of 38 that have no magnetic order. Its competing phases and elements may have used any of our builds. Put on one zero, their energies agreed within 0.13 meV per atom in nine of ten, but about one magnetic run in fifty ended in another state."}, "notes": ["The moments are spins alone, and a site's is that within a sphere whose radius is about 0.4 of its atom's shortest bond.", "The values with spin–orbit coupling rest on a further run, with no atom moved and the spins started along c. All the others leave it out.", "r²SCAN can give a metal moments that are too large, or that the real one lacks, and can choose the wrong order."], "caution": "Some of these results are doubtful; see the notes after them.", "values": {"magnetic_order": "ferromagnetic", "kind_of_order_is_decided_in_this_method": true, "net_moment_μB_per_formula_unit": 1.0, "magnetisation_T": 0.091, "site_moments_μB": {"O": 0.17}, "spin_polarisation_at_fermi_level_percent": -92, "whole_band_gap_of_the_insulating_spin_eV": 5.01, "with_spin_orbit": {"sizes_of_spin_moments_μB": {"O": 0.17}, "net_spin_moment_μB_per_formula_unit": 1.0}, "without_it_on_the_same_k_points": {"sizes_of_spin_moments_μB": {"O": 0.17}, "net_spin_moment_μB_per_formula_unit": 1.0}, "list_of_orders": [{"order": "parallel spins", "energy_meV_per_magnetic_atom": 0}, {"order": "no moments", "energy_meV_per_magnetic_atom": 4.6}]}, "structure": {"cell": {"a": 8.006}, "sites": [["Sr", "8c", 0.25, 0.25, 0.25], ["Mg", "4a", 0, 0, 0], ["Ta", "4b", 0.5, 0.5, 0.5], ["O", "24e", 0.2538, 0, 0]], "relaxed_in": "r²SCAN", "starting_structure": "a calculated one from the Alexandria database"}, "ground_state": {"method": "r²SCAN", "program": "dft", "energy_above_hull_meV_per_atom": 87}, "notes_on_the_results": {"notes": ["By their coarse meshes of k-points, the list's energies can be several meV off.", "The polarisation is averaged over about 0.1 eV, and is negative since it favours the minority spin.", "This is the lowest state found from 11 collinear starts. The list's distances and energies, per O, are from rougher runs with fewer k-points, on the structure relaxed from parallel spins. With the full k-points, and relaxed only where that promised a gain, the best other state lies 4.8 meV per O higher.", "It is a half-metal, with its gap in the majority spin. The polarisation's average reaches an edge of that gap, so the polarisation isn't a half-metal's 100% in the other spin, and the crystal may only be near one. The crystal's carriers and moments are those of holes in its anions' p bands. A functional without exact exchange spreads such holes too far, and so can a hybrid on the same symmetric structure. A real crystal would probably trap them, on single anions or in bonds between two, and not be a magnetic metal."]}}